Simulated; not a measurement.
{"material": "amorphous SiO₂/largely crystalline HfO₂ with an oxide layer of 50% Sm and 50% Ti", "family": "dipole layers between amorphous silica and largely crystalline hafnia", "design": {"dopant": "Ti", "codopant": "Sm", "share": 50}, "added_cations_1e14_per_cm2": {"Sm": 3.63, "Ti": 3.63}, "method": "Learned potentials made this structure. NEP89 quenched the two films, and PET-MAD relaxed them, and then, with every mass set to 25 u, melted the middle of the stack at 5000 K, held it at 3200 K for 4.5 ps, cooled it to 1400 K in 9 ps and then to 100 K, and relaxed it. r²SCAN in our DFT code at 500 eV (PAW, Γ point, dipole correction) then relaxed it for up to 12 steps, towards 0.12 eV/Å. Atoms tagged 0 stayed where the potentials put them, and those tagged 2 moved as one body. The undoped stacks' and crystalline oxides' values were calculated beforehand in our DFT code, with the same PAW files. A threshold shift is the vacuum step of a blank, which is the same stack with a layer of HfO₂, less this stack's. The learned potential is poor for open 4f shells, so it melted Y in place of Sm, and only the DFT relaxation tells the two apart. There Sm is trivalent, with its 4f electrons held in the core, so their levels are left out of the gap.", "check_against_measurements": "This method missed its check: for six elements, differences between mean shifts were 0.32 V off, where 0.25 was allowed and predicting no change gives 0.44. That supports a large change's direction, and not its size. The other quantities are unchecked. No measured shift was compared for Sm. Measured with Ti alone, in other stacks: about +0.25 V for 1 nm of its oxide (Maeng et al., Applied Physics Letters 96, 082905, 2010).", "limits": "There is no silicon channel, gate metal or fixed charge, and the layer was put at the interface by hand. The potentials have no explicit long-range electrostatics. PET-MAD's energies favour large dipoles more than r²SCAN's do, so it probably exaggerates differences between layers. The slab's free faces can set its gap. The melt's height is fixed by an assumed volume for each oxide, which the added thickness mostly repeats.", "note": "This is one small glass. Its step scatters from glass to glass by 0.6 to 1.2 V, depending on the layer, so only the mean of many is a prediction. A state's shares are as our DFT code divides it among the atoms, and another division would give other shares.", "caution": "Some of these results are doubtful; see the notes after them.", "zero_of_the_shifts": "The blank only adds HfO₂ to HfO₂, which should shift nothing, yet its vacuum step lies 0.26 ± 0.05 V from that of the stack with no layer, for an unknown cause. So the zero of these shifts is unsure by about that much, and those from the blank were mostly more negative than the measured ones. This layer's mean shift is negative from the blank and positive from the stack with no layer, so the calculation doesn't show which way it moves a threshold.", "threshold_shift_of_all_cells_V": {"mean": -0.202, "standard_error": 0.065, "cells": 126, "mean_from_the_stack_with_no_layer": 0.062}, "r2SCAN": {"vacuum_step_hafnia_less_silica_eV": -0.421, "slab_gap_eV": 2.937, "highest_filled_state_shares": {"O": 0.95, "Si": 0.0, "Hf": 0.05, "Ti": 0.0, "Sm": 0.0}, "lowest_empty_state_shares": {"O": 0.2, "Si": 0.01, "Hf": 0.01, "Ti": 0.78, "Sm": 0.0}, "threshold_shift_V": -0.869, "largest_force_left_eV_per_angstrom": 0.476, "dopants": {"Sm": {"effective_coordination_number": 4.73, "oxygen_bond_angstrom": 2.263, "share_of_its_oxygens_on_Si": 0.47, "share_of_its_oxygens_on_Hf": 0.35}, "Ti": {"effective_coordination_number": 4.25, "oxygen_bond_angstrom": 1.882, "share_of_its_oxygens_on_Si": 0.44, "share_of_its_oxygens_on_Hf": 0.33}}, "Si_O_Si_bridges": 41, "oxygens_on_one_Si": 14, "O_O_bonds": 0}, "structure_from_the_learned_potentials": {"cell_angstrom": [10.5, 10.5, 29.0], "elements": "O O O Si O Si Si Si Si O O O Si O O Si O O Si O Si O O Si O Si O Si O Si O O O O O Si O O Si O Si O O O O O O Si O O O O O O O Si O Si Si Si Si O Si O O O O O Si O O O O Hf O Hf Hf O O O O O O O O O Hf Hf O O O Hf O Hf O O O O Hf O Hf O O O Hf O Hf Hf O O O O Hf Hf Hf O Hf Hf O Hf O O O Hf Hf Hf O O O Hf O Hf O O O O O O O O Hf O O O O Ti O Sm O O O O Sm O O Ti Sm O Ti O O O O O Ti Sm", "tags": "1010011110010111110000110000100011111101010100100001000111101011010101002212212212222111212111222221221121112122122111121111221212211121211112221111111111111111111111", "positions_angstrom": [[2.41, 4.497, 10.484], [8.64, 5.703, 7.643], [2.021, 9.744, 9.306], [5.654, 4.928, 6.834], [6.681, 10.021, 8.943], [5.545, 1.947, 9.431], [9.458, 5.861, 16.106], [1.366, 6.818, 12.101], [1.347, 4.659, 9.272], [6.353, 4.644, 8.28], [8.553, 8.902, 7.525], [2.832, 2.638, 12.12], [1.719, 0.686, 8.624], [8.72, 1.139, 11.892], [7.163, 6.991, 12.668], [9.458, 10.25, 11.361], [4.891, 0.655, 10.195], [0.468, 10.462, 11.709], [2.967, 1.622, 6.055], [2.766, 3.223, 5.744], [8.082, 9.222, 9.022], [2.188, 3.916, 8.113], [7.813, 7.911, 10.003], [2.912, 2.89, 10.54], [8.873, 7.211, 5.496], [7.969, 4.474, 8.49], [9.904, 9.843, 5.484], [2.728, 4.519, 6.698], [10.193, 6.955, 15.184], [0.227, 0.651, 6.025], [0.451, 7.987, 6.866], [4.494, 1.259, 5.562], [8.964, 3.622, 11.962], [9.183, 10.14, 9.76], [8.252, 4.962, 10.01], [2.78, 8.324, 9.509], [1.843, 1.817, 9.837], [6.202, 9.215, 11.488], [8.563, 2.838, 6.102], [1.641, 3.096, 14.385], [8.208, 5.837, 6.073], [6.95, 2.392, 10.249], [2.876, 1.287, 7.649], [4.288, 2.083, 14.482], [8.455, 3.114, 7.716], [5.592, 3.574, 5.968], [10.459, 6.004, 11.575], [9.53, 8.482, 6.312], [0.432, 0.506, 7.641], [6.58, 5.996, 6.025], [1.726, 0.815, 5.363], [2.14, 7.383, 10.729], [4.114, 5.325, 6.959], [0.811, 6.047, 8.652], [7.326, 1.817, 5.687], [7.471, 8.158, 11.629], [2.17, 0.265, 13.805], [3.152, 0.942, 14.881], [5.519, 9.678, 10.093], [1.43, 6.865, 7.4], [7.785, 2.444, 11.686], [1.761, 5.754, 6.249], [9.573, 4.753, 10.932], [0.03, 3.943, 9.886], [8.563, 4.352, 5.417], [1.525, 8.084, 13.125], [5.712, 1.647, 7.801], [4.358, 8.602, 9.765], [5.797, 2.002, 6.23], [8.761, 9.012, 12.146], [2.737, 7.598, 8.03], [9.898, 2.016, 5.721], [8.116, 3.043, 21.824], [9.59, 10.042, 23.208], [9.098, 10.091, 17.937], [9.592, 3.042, 23.208], [1.753, 8.292, 22.105], [6.724, 8.339, 19.9], [0.386, 4.79, 23.576], [2.866, 6.542, 21.82], [1.926, 5.739, 13.277], [5.587, 6.544, 21.626], [8.445, 1.294, 23.637], [3.194, 4.792, 23.634], [8.114, 6.546, 21.824], [1.321, 2.998, 17.878], [5.269, 3.056, 19.514], [2.712, 8.277, 18.198], [0.385, 8.293, 23.579], [6.755, 6.482, 18.134], [5.586, 10.043, 21.627], [5.281, 10.036, 19.553], [1.494, 4.773, 19.86], [0.129, 6.517, 19.461], [0.339, 3.042, 21.62], [5.634, 1.292, 23.583], [2.868, 3.043, 21.82], [8.445, 8.295, 23.637], [4.34, 3.041, 23.21], [6.748, 1.313, 19.964], [7.003, 1.294, 22.112], [3.192, 1.293, 23.634], [4.046, 10.083, 15.072], [10.133, 1.791, 15.108], [7.004, 4.794, 22.11], [4.147, 8.328, 19.721], [5.302, 6.566, 19.517], [0.033, 10.003, 19.46], [0.337, 10.041, 21.621], [4.194, 4.831, 19.7], [0.337, 6.543, 21.622], [8.446, 4.795, 23.636], [7.897, 8.299, 18.134], [7.001, 8.294, 22.114], [1.755, 4.791, 22.105], [1.472, 1.348, 19.925], [2.81, 4.856, 18.128], [2.723, 1.268, 18.266], [6.711, 4.751, 19.991], [4.337, 10.042, 23.211], [1.48, 8.224, 19.927], [5.532, 4.461, 14.587], [9.414, 4.829, 19.657], [7.868, 4.723, 18.283], [1.754, 1.293, 22.104], [9.59, 6.543, 23.208], [4.042, 10.022, 17.794], [5.634, 4.792, 23.581], [3.848, 3.048, 17.987], [4.337, 6.541, 23.211], [5.589, 3.042, 21.626], [8.01, 1.35, 18.33], [7.972, 5.271, 15.884], [2.316, 7.921, 15.805], [3.192, 8.292, 23.632], [4.193, 1.256, 19.738], [0.385, 1.294, 23.576], [9.445, 8.191, 19.55], [6.665, 10.114, 18.062], [9.452, 1.307, 19.76], [0.066, 3.062, 19.485], [2.865, 10.043, 21.821], [8.114, 10.044, 21.824], [5.633, 8.292, 23.586], [4.369, 3.006, 9.801], [0.724, 2.822, 15.919], [4.401, 7.635, 14.074], [5.914, 10.016, 16.072], [9.156, 3.017, 17.892], [3.963, 6.588, 17.925], [7.1, 8.237, 16.118], [0.145, 4.731, 16.015], [3.373, 4.136, 13.789], [1.432, 6.561, 17.918], [6.745, 2.525, 12.916], [6.07, 2.691, 14.595], [0.695, 1.639, 12.982], [2.368, 1.425, 16.209], [2.977, 8.66, 14.224], [6.779, 1.496, 15.749], [6.651, 3.074, 18.042], [9.27, 6.46, 17.662], [2.712, 5.1, 15.904], [1.483, 10.003, 18.08], [1.486, 6.293, 15.237], [6.434, 6.581, 14.655]]}, "structure_after_r2SCAN": {"cell_angstrom": [10.5, 10.5, 29.0], "elements": "O O O Si O Si Si Si Si O O O Si O O Si O O Si O Si O O Si O Si O Si O Si O O O O O Si O O Si O Si O O O O O O Si O O O O O O O Si O Si Si Si Si O Si O O O O O Si O O O O Hf O Hf Hf O O O O O O O O O Hf Hf O O O Hf O Hf O O O O Hf O Hf O O O Hf O Hf Hf O O O O Hf Hf Hf O Hf Hf O Hf O O O Hf Hf Hf O O O Hf O Hf O O O O O O O O Hf O O O O Ti O Sm O O O O Sm O O Ti Sm O Ti O O O O O Ti Sm", "tags": "1010011110010111110000110000100011111101010100100001000111101011010101002212212212222111212111222221221121112122122111121111221212211121211112221111111111111111111111", "positions_angstrom": [[2.452, 4.457, 10.468], [8.64, 5.703, 7.643], [1.997, 9.76, 9.315], [5.654, 4.928, 6.834], [6.681, 10.021, 8.943], [5.621, 1.99, 9.403], [9.351, 5.566, 15.397], [1.291, 6.871, 11.956], [1.357, 4.668, 9.276], [6.353, 4.644, 8.28], [8.553, 8.902, 7.525], [3.341, 2.533, 11.866], [1.719, 0.686, 8.624], [8.479, 1.07, 11.953], [7.01, 6.807, 12.416], [9.25, 10.209, 11.461], [4.924, 0.734, 10.192], [0.28, 10.182, 11.709], [2.967, 1.622, 6.055], [2.766, 3.223, 5.744], [8.082, 9.222, 9.022], [2.188, 3.916, 8.113], [7.79, 7.896, 9.956], [3.085, 2.912, 10.354], [8.873, 7.211, 5.496], [7.969, 4.474, 8.49], [9.904, 9.843, 5.484], [2.728, 4.519, 6.698], [10.085, 6.731, 14.559], [0.227, 0.651, 6.025], [0.451, 7.987, 6.866], [4.494, 1.259, 5.562], [9.05, 3.585, 11.907], [9.096, 10.151, 9.83], [8.25, 4.951, 9.997], [2.778, 8.343, 9.475], [1.874, 1.808, 9.864], [6.1, 9.186, 11.466], [8.563, 2.838, 6.102], [1.802, 3.104, 13.838], [8.208, 5.837, 6.073], [6.953, 2.467, 10.279], [2.876, 1.287, 7.649], [4.772, 1.846, 14.403], [8.455, 3.114, 7.716], [5.592, 3.574, 5.968], [10.379, 6.09, 11.418], [9.53, 8.482, 6.312], [0.432, 0.506, 7.641], [6.58, 5.996, 6.025], [1.726, 0.815, 5.363], [2.144, 7.352, 10.607], [4.114, 5.325, 6.959], [0.811, 6.047, 8.652], [7.326, 1.817, 5.687], [7.341, 8.062, 11.54], [2.799, 0.105, 13.234], [3.62, 0.693, 14.524], [5.492, 9.735, 10.06], [1.43, 6.865, 7.4], [7.778, 2.52, 11.749], [1.761, 5.754, 6.249], [9.575, 4.754, 10.9], [0.056, 3.932, 9.872], [8.563, 4.352, 5.417], [1.478, 8.176, 12.893], [5.712, 1.647, 7.801], [4.342, 8.678, 9.684], [5.797, 2.002, 6.23], [8.473, 9.01, 12.257], [2.737, 7.598, 8.03], [9.898, 2.016, 5.721], [7.943, 2.924, 21.052], [9.417, 9.923, 22.437], [8.892, 9.966, 17.176], [9.419, 2.923, 22.437], [1.58, 8.173, 21.334], [6.572, 8.237, 19.107], [0.213, 4.671, 22.805], [2.693, 6.423, 21.049], [1.864, 5.768, 13.012], [5.414, 6.425, 20.856], [8.272, 1.175, 22.866], [3.021, 4.673, 22.864], [7.941, 6.426, 21.053], [1.142, 2.796, 17.2], [5.114, 2.937, 18.727], [2.564, 8.236, 17.549], [0.212, 8.174, 22.808], [6.501, 6.392, 17.212], [5.413, 9.924, 20.856], [5.149, 9.935, 18.721], [1.31, 4.678, 19.117], [-0.071, 6.378, 18.711], [0.166, 2.923, 20.849], [5.461, 1.173, 22.812], [2.695, 2.924, 21.049], [8.272, 8.176, 22.866], [4.167, 2.922, 22.439], [6.573, 1.23, 19.086], [6.83, 1.175, 21.341], [3.02, 1.174, 22.862], [4.471, 9.794, 14.742], [10.36, 1.549, 14.382], [6.832, 4.674, 21.339], [4.037, 8.209, 19.041], [5.139, 6.475, 18.757], [-0.174, 9.893, 18.719], [0.164, 9.922, 20.85], [4.065, 4.709, 19.012], [0.164, 6.424, 20.85], [8.273, 4.676, 22.865], [7.734, 8.232, 17.364], [6.828, 8.175, 21.342], [1.582, 4.672, 21.334], [1.272, 1.21, 19.237], [2.657, 4.707, 17.509], [2.553, 1.12, 17.639], [6.557, 4.622, 19.199], [4.164, 9.923, 22.44], [1.296, 8.066, 19.182], [5.328, 4.445, 14.696], [9.24, 4.725, 18.988], [7.72, 4.631, 17.56], [1.581, 1.174, 21.333], [9.417, 6.424, 22.437], [3.694, 9.928, 17.293], [5.461, 4.673, 22.81], [3.646, 2.928, 17.314], [4.164, 6.422, 22.44], [5.416, 2.923, 20.855], [7.83, 1.207, 17.463], [7.893, 4.877, 15.184], [2.329, 7.93, 15.396], [3.019, 8.173, 22.862], [4.056, 1.174, 19.058], [0.212, 1.174, 22.805], [9.27, 8.05, 18.752], [6.399, 9.943, 17.041], [9.28, 1.166, 18.967], [-0.155, 2.915, 18.766], [2.692, 9.924, 21.05], [7.941, 9.924, 21.053], [5.46, 8.173, 22.815], [4.435, 3.093, 9.496], [0.811, 2.67, 15.247], [4.261, 7.33, 13.511], [6.713, 10.068, 14.653], [8.905, 2.95, 17.259], [3.726, 6.481, 17.299], [7.435, 8.142, 15.342], [0.051, 4.493, 15.388], [3.513, 4.289, 13.372], [1.187, 6.417, 17.089], [6.79, 2.847, 12.973], [6.282, 2.906, 14.786], [1.202, 1.493, 12.399], [2.482, 1.213, 15.553], [3.067, 8.583, 13.82], [7.404, 1.476, 15.379], [6.346, 3.09, 17.016], [9.072, 6.208, 16.929], [2.606, 5.004, 15.428], [1.213, 9.907, 17.346], [1.382, 6.29, 15.0], [6.215, 6.484, 14.486]]}, "notes_on_the_results": {"known_limit": "Where our DFT code holds a lanthanide's 4f shell in the core, it uses pslibrary's PAW files with an added f projector. That projector was set by agreement with VASP, so a repeat in VASP isn't wholly independent. "}, "run_times": ["melt and quench of 2 cells with the learned potential PET-MAD, 64 runs (166 atoms): 2,433 to 7,972 s each on 4 vCPUs (AMD EPYC, Intel Xeon).", "r²SCAN relaxation in our DFT code, 128 runs (166 atoms): 126 to 1,040 s each on 16 vCPUs (AMD EPYC, Intel Xeon).", "HSE06 single point in our DFT code, 4 runs (166 atoms): 474 to 921 s each on 16 vCPUs (AMD EPYC)."]}